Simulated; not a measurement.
{"formula": "Ba4B8TeO19", "space_group": "Cc", "property": "orbital make-up of the electronic states", "method": {"name": "r²SCAN, with Löwdin's projections of the states", "program": "our DFT code", "known_error": "In our tests on 61 crystals, our DFT code and VASP agreed within 0.05 eV on a centre and 1 point on a share nine times in ten, but another choice of orbitals often changes a share by 10 to 60% of itself, and typically moves a centre by 0.1 eV, or by 0.3 for an early metal's d and 0.7 for a metal's p."}, "notes": ["Our DFT code projects the states on free atoms' orbitals, made orthogonal by Löwdin's method, and our own script averages over energy, so counts and shares are approximate.", "A shell's centre is the mean energy of the middle 80% of its filled states, over all its element's atoms, and its marks are the means around their 10% and 90% points. Its count includes its share of the bonds, so a formally empty shell has one too.", "What a shell has below the lowest energy that is counted, as in the 2s bands of N, O and F, is left out, so its count can be short.", "Energies are from the valence-band top, and states are counted down to −12 eV, or −17 for Ba 5p and Te 5s. A shell may have gaps between its marks, so its centre is a mean and needn't be a level. Weight in a distant band can pull a mark far out, and the centre too.", "The shares of the highest filled and the lowest empty state are means over any states that are degenerate with them. Those within 0.3 eV can differ, since a flatter band nearby can outweigh that state.", "The rest of the states lies in shells that aren't named, such as most elements' outer s, or in no orbital, as between the atoms. Most metals' empty p shells aren't projected on, so their neighbours' counts and shares take in part of that weight.", "The empty d shell of Ba is projected on for the shares, and not for the counts.", "The d shell of Ba is wide enough to take in part of the neighbours' states, so its weight in the filled states can be too high.", "These states are calculated without spin–orbit coupling, which would split Ba 5p and Te 5p.", "The remaining notes are on the crystal's structure and ground state.", "The gap in r²SCAN is typically 20 to 30% too narrow, by our tests."], "values": {"filled_shells": {"Ba 5p": {"electrons_per_atom": 5.9, "centre_eV": -10.3, "lower_mark_eV": -10.7, "upper_mark_eV": -8.8}, "B 2p": {"electrons_per_atom": 1.1, "centre_eV": -5.27, "lower_mark_eV": -7.8, "upper_mark_eV": -2.4}, "Te 5s": {"electrons_per_atom": 0.7, "centre_eV": -9.55, "lower_mark_eV": -10.9, "upper_mark_eV": -5.8}, "Te 5p": {"electrons_per_atom": 1.3, "centre_eV": -5.36, "lower_mark_eV": -8.0, "upper_mark_eV": -2.9}, "O 2p": {"electrons_per_atom": 5.0, "centre_eV": -2.73, "lower_mark_eV": -7.1, "upper_mark_eV": -0.5}}, "shares_within_0.3_eV_of_the_valence_band_top_percent": {"O 2p": 95, "Ba 5d": 2, "B 2p": 1, "the rest": 2}, "shares_within_0.3_eV_of_the_conduction_band_bottom_percent": {"O 2p": 43, "Te 5s": 33, "Ba 5d": 8, "B 2p": 3, "the rest": 13}, "shares_of_the_highest_filled_state_percent": {"O 2p": 96, "Ba 5d": 1, "the rest": 2}, "shares_of_the_lowest_empty_state_percent": {"O 2p": 40, "Te 5s": 28, "Ba 5d": 3, "B 2p": 3, "the rest": 26}}, "structure": {"cell": {"a": 11.514, "b": 6.673, "c": 19.795, "beta": 105.73}, "sites": [["Ba", "4a", 0, 0.1006, 0], ["Ba", "4a", 0.1275, 0.3524, 0.2107], ["Ba", "4a", 0.2408, 0.2329, 0.8971], ["Ba", "4a", 0.2794, 0.1438, 0.6868], ["B", "4a", 0.0069, 0.4552, 0.3603], ["B", "4a", 0.0638, 0.3862, 0.536], ["B", "4a", 0.1826, 0.2103, 0.3809], ["B", "4a", 0.248, 0.396, 0.0685], ["B", "4a", 0.2585, 0.2601, 0.5142], ["B", "4a", 0.3661, 0.2494, 0.3272], ["B", "4a", 0.3681, 0.0703, 0.0684], ["B", "4a", 0.4656, 0.4048, 0.8293], ["Te", "4a", 0.4668, 0.351, 0.1983], ["O", "4a", 0.0496, 0.0052, 0.6439], ["O", "4a", 0.0835, 0.064, 0.3758], ["O", "4a", 0.1108, 0.2639, 0.753], ["O", "4a", 0.115, 0.4339, 0.0623], ["O", "4a", 0.1265, 0.415, 0.3686], ["O", "4a", 0.1351, 0.2332, 0.5246], ["O", "4a", 0.2487, 0.1664, 0.3279], ["O", "4a", 0.2552, 0.1831, 0.0526], ["O", "4a", 0.2681, 0.1897, 0.4478], ["O", "4a", 0.2865, 0.4777, 0.5198], ["O", "4a", 0.3071, 0.4475, 0.1434], ["O", "4a", 0.3486, 0.1459, 0.5678], ["O", "4a", 0.369, 0.213, 0.2524], ["O", "4a", 0.3753, 0.4631, 0.3444], ["O", "4a", 0.4226, 0.1932, 0.837], ["O", "4a", 0.4419, 0.1454, 0.0216], ["O", "4a", 0.4413, 0.105, 0.1432], ["O", "4a", 0.4662, 0.408, 0.7536], ["O", "4a", 0.4739, 0.1445, 0.3745]], "relaxed_in": "r²SCAN", "starting_structure": "a calculated one from the Open Quantum Materials Database"}, "ground_state": {"method": "r²SCAN", "program": "our DFT code", "energy_above_hull_meV_per_atom": 0, "magnetic_order": "none"}, "notes_on_the_results": {"notes": ["The highest energy at which Ba 5p holds most of the states is −9.99 eV, and the next band begins 0.15 eV above that."]}, "run_times": {"this_property": ["Our DFT code, r²SCAN single point with density of states, 2 runs (64 atoms, 5×5×5 k-mesh, 10×10×10 k-mesh for the density of states): 21 to 26 min each on 16 vCPUs (AMD EPYC).", "Of these, the runs added for the analysis of the shells (methods run: r²SCAN) used 7.0 vCPU-hours.", "Of these, the runs added for the analysis of the band edges (methods run: r²SCAN) used 5.7 vCPU-hours.", "A calculation may also rest on runs that weren't added for it."]}}